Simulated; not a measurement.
{"formula": "Ag2Mn3O8", "space_group": "C2/m", "property": "Bader charges", "method": {"name": "r²SCAN+U (U = 1.7 eV on Mn), with Bader's analysis of the density", "program": "our DFT code", "known_error": "In our tests on over 100 crystals, our DFT code's and VASP's mean charges of an element differed by 0.01 e in the median, and by about 0.3 e at most, in perchlorates, where our DFT code's match a calculation with all the electrons."}, "notes": ["Sites are numbered by element in the order of the structure's list, and are given only where an element's atoms differ by 0.05 e or more.", "A Bader charge is not an oxidation state: in a salt it's usually smaller, and in an alloy it also counts how the atoms share the space.", "Our own script averages the atoms' charges, and gives any maximum of the density on a bond between two like atoms of a non-metal or metalloid to those atoms.", "Electrons between the atoms, as in an electride, count as an atom's unless the density has a maximum there.", "The remaining notes are on the crystal's structure and ground state.", "r²SCAN+U can choose the wrong magnetic order, or give one to a crystal that really has none."], "caution": "The crystal's structure or ground state is in some doubt; see the notes after the results.", "structure": {"cell": {"a": 10.881, "b": 5.775, "c": 4.945, "beta": 109.57}, "sites": [["Ag", "4i", 0.2809, 0, 0.8227], ["Mn", "2a", 0, 0, 0], ["Mn", "4h", 0, 0.258, 0.5], ["O", "4i", 0.0959, 0, 0.4029], ["O", "4i", 0.3973, 0, 0.5467], ["O", "8j", 0.103, 0.2218, 0.8901]], "relaxed_in": "r²SCAN+U (U = 1.7 eV on Mn)", "starting_structure": "a calculated one from the Alexandria database"}, "values": {"mean_charges_e": {"Ag": 1.03, "Mn": 1.99, "O": -1.0}, "charges_of_unlike_sites_e": {"O1": -1.07, "O2": -0.97, "O3": -0.99}, "mean_basin_volumes_Å3": {"Ag": 16.2, "Mn": 6.7, "O": 11.7}}, "ground_state": {"method": "r²SCAN+U", "program": "our DFT code", "energy_above_hull_meV_per_atom": 36, "magnetic_order": "ferrimagnetic"}, "notes_on_the_results": {"notes": ["The remaining notes are on the crystal's structure and ground state.", "The crystal comes out as a metal with its U, which suits insulators: a U favours moments, and an order of charges or orbitals that would open a gap can be missed."]}, "run_times": {"this_property": ["Our DFT code, r²SCAN+U single point with Bader charges (13 atoms, 640 k-points, spin-polarised): 50 s on 16 vCPUs (AMD EPYC)."]}}